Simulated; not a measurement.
{"material": "amorphous Be₀.₇In₀.₃O₁.₁₅ on Si", "family": "amorphous insulators on silicon, germanium and other cubic channels", "design": {"channel": "Si", "host": "Be", "guest": "In", "share": 0.3, "nitrogen": 0}, "what": "one periodic stack of amorphous Be₀.₇In₀.₃O₁.₁₅ and Si(001), with two interfaces", "formula": "Be51In22O100Si88", "method": "A stack is periodic, with two abrupt interfaces on Si(001), and has no native oxide, interlayer, hydrogen or fixed charge. The insulator has just enough extra anions to take the electrons of the faces' cut bonds. The insulator was melted and quenched between the faces by the learned potential PET-MAD, with every mass set to 25 u, under restraints that keep the channel whole, its back bonds free of anions, the anions apart and the film unpolarised. Then r²SCAN relaxed it for up to about eight steps at one k-point, with the channel's inner planes held, and lined up the two sides by the potentials at their atoms. The insulator's edges are medians over 6 cells of the glass alone, which PET-MAD quenched and r²SCAN relaxed. They are from PBE0 with 1/ε∞ of exact exchange, in one snapshot of PET-MAD's zero-point and 300 K vibrations. The channel's edges are HSE06's at r²SCAN's lattice, with the valence edge raised as spin–orbit coupling raises r²SCAN's. The code is our DFT code, but for the channel's lattice and spin–orbit shift and the glass's ε∞, which are VASP's.", "check_against_measurements": {"summary": "This method failed its check, against internal photoemission from one group on 12 channels and photoemission from seven groups on silicon. Between channels, a change in the insulator's conduction edge over the channel's valence edge was 0.68 eV off (root mean square), where 0.5 was allowed and predicting no change gives 0.70. A change of insulator was 0.69 eV off for electrons, against 0.64, and 0.87 for holes, against 0.92. Without silica, both were about twice as far off as predicting no change. Against internal photoemission, the conduction edges of insulators other than silica lay 0.5 eV too low on silicon, on average, and 0.5 eV too high on germanium. Barriers for holes were 0.7 eV too high on average, and Al₂O₃'s and HfO₂'s on silicon 0.9 to 2.3 eV too high. Nine of the alloy channels weren't compared, SiGe among them. The channel's gap, which the barrier for electrons subtracts, is unchecked, as are the density, the permittivity and the bonds.", "properties": {}}, "caveats": ["The potential feels no long-range field, and it sets where the ions near the interface end up, and so the interface's dipole. Melting eight pairs again in r²SCAN moved their mean barriers by up to 0.7 eV, and the standard errors leave that out.", "A stack has a gap if r²SCAN gives it over 0.3 eV at its one k-point. The others are averaged in, and the mean is unsound if they are the majority.", "By our own rule, a cell is partly crystallised if its cations' strongest Bragg peak is over half a perfect crystal's. Glassy ones have 0.15 to 0.4 of it, and some lie between.", "The hybrid's gaps of these glasses can miss those of real films by about 2 eV either way. Silica's is 9.9 eV against a measured 8.9 (Afanas'ev and Stesmans, 2000)."], "this_stack": {"electron_barrier_ev": null, "hole_barrier_ev": null, "r2scan_gap_at_one_k_point_ev": 0.175}, "mean_of_all_stacks": {"electron_barrier_ev": null, "hole_barrier_ev": null, "percent_with_a_gap": 0.0}, "partly_crystallised": false, "strongest_bragg_peak_of_the_cations": 0.197, "mean_atom_of_the_channel_faces": {"bonds_to_insulator_anions": 2.0, "bonds_to_insulator_cations": 0.0, "bonds_along_the_face": 0.0, "share_with_under_four_bonds": 0.0}, "largest_force_left_ev_angstrom": 0.117, "quench_ps": 14.7, "structure_from_learned_potential": {"lattice_angstrom": [[10.88, 0.0, 0.0], [0.0, 10.88, 0.0], [0.0, 0.0, 32.36]], "sites_fractional": [["Si", 0.0167, 0.0129, 0.4193], ["Si", 0.2149, 0.2286, 0.418], ["Si", 0.9755, 0.4737, 0.4173], ["Si", 0.2785, 0.771, 0.4204], ["Si", 0.4691, 0.9986, 0.4271], ["Si", 0.7637, 0.2685, 0.4216], ["Si", 0.5092, 0.5325, 0.4229], ["Si", 0.7323, 0.7275, 0.4268], ["Si", 0.1165, 0.371, 0.3745], ["Si", 0.3693, 0.1279, 0.3784], ["Si", 0.1271, 0.8725, 0.3786], ["Si", 0.3773, 0.6301, 0.3759], ["Si", 0.6182, 0.3796, 0.3818], ["Si", 0.8719, 0.1251, 0.3788], ["Si", 0.625, 0.8833, 0.3857], ["Si", 0.8685, 0.6249, 0.3794], ["Si", 0.9944, 0.245, 0.3344], ["Si", 0.2505, 0.9985, 0.336], ["Si", 0.9983, 0.7479, 0.3376], ["Si", 0.2492, 0.4997, 0.3365], ["Si", 0.4987, 0.2522, 0.338], ["Si", 0.7474, 0.9978, 0.3384], ["Si", 0.5063, 0.7583, 0.3374], ["Si", 0.7452, 0.4992, 0.3371], ["Si", 0.125, 0.125, 0.2942], ["Si", 0.375, 0.375, 0.2942], ["Si", 0.125, 0.625, 0.2942], ["Si", 0.375, 0.875, 0.2942], ["Si", 0.625, 0.125, 0.2942], ["Si", 0.875, 0.375, 0.2942], ["Si", 0.625, 0.625, 0.2942], ["Si", 0.875, 0.875, 0.2942], ["Si", 0.0, 0.0, 0.2522], ["Si", 0.25, 0.25, 0.2522], ["Si", 0.0, 0.5, 0.2522], ["Si", 0.25, 0.75, 0.2522], ["Si", 0.5, 0.0, 0.2522], ["Si", 0.75, 0.25, 0.2522], ["Si", 0.5, 0.5, 0.2522], ["Si", 0.75, 0.75, 0.2522], ["Si", 0.125, 0.375, 0.2101], ["Si", 0.375, 0.125, 0.2101], ["Si", 0.125, 0.875, 0.2101], ["Si", 0.375, 0.625, 0.2101], ["Si", 0.625, 0.375, 0.2101], ["Si", 0.875, 0.125, 0.2101], ["Si", 0.625, 0.875, 0.2101], ["Si", 0.875, 0.625, 0.2101], ["Si", 0.0, 0.25, 0.1681], ["Si", 0.25, 0.0, 0.1681], ["Si", 0.0, 0.75, 0.1681], ["Si", 0.25, 0.5, 0.1681], ["Si", 0.5, 0.25, 0.1681], ["Si", 0.75, 0.0, 0.1681], ["Si", 0.5, 0.75, 0.1681], ["Si", 0.75, 0.5, 0.1681], ["Si", 0.125, 0.125, 0.1261], ["Si", 0.375, 0.375, 0.1261], ["Si", 0.125, 0.625, 0.1261], ["Si", 0.375, 0.875, 0.1261], ["Si", 0.625, 0.125, 0.1261], ["Si", 0.875, 0.375, 0.1261], ["Si", 0.625, 0.625, 0.1261], ["Si", 0.875, 0.875, 0.1261], ["Si", 0.0023, 0.9971, 0.0817], ["Si", 0.2519, 0.246, 0.0822], ["Si", 0.0055, 0.4965, 0.084], ["Si", 0.2584, 0.7434, 0.0833], ["Si", 0.4967, 0.0002, 0.0845], ["Si", 0.7521, 0.2474, 0.0833], ["Si", 0.5028, 0.4981, 0.0824], ["Si", 0.7529, 0.7494, 0.0829], ["Si", 0.1264, 0.368, 0.0398], ["Si", 0.3749, 0.1192, 0.0392], ["Si", 0.1382, 0.8714, 0.0418], ["Si", 0.3825, 0.6185, 0.0373], ["Si", 0.63, 0.3748, 0.0407], ["Si", 0.8719, 0.1196, 0.0392], ["Si", 0.62, 0.8745, 0.0433], ["Si", 0.8859, 0.6256, 0.0422], ["Si", 0.978, 0.2646, 0.9975], ["Si", 0.2774, 0.9675, 0.9944], ["Si", 0.0382, 0.7259, 0.0007], ["Si", 0.2348, 0.508, 0.9965], ["Si", 0.5153, 0.2346, 0.9992], ["Si", 0.7123, 0.02, 0.9995], ["Si", 0.493, 0.7658, 0.9959], ["Si", 0.7804, 0.4832, 0.0007], ["O", 0.2164, 0.4026, 0.7629], ["Be", 0.8096, 0.3666, 0.6295], ["O", 0.6483, 0.8465, 0.6598], ["O", 0.0617, 0.2797, 0.5369], ["Be", 0.4737, 0.5431, 0.8825], ["O", 0.436, 0.0296, 0.6906], ["O", 0.7284, 0.7359, 0.9018], ["In", 0.0184, 0.2075, 0.5945], ["Be", 0.426, 0.0876, 0.8081], ["In", 0.2368, 0.3125, 0.5178], ["O", 0.5619, 0.0946, 0.5512], ["Be", 0.9869, 0.7714, 0.55], ["O", 0.5111, 0.8575, 0.8821], ["O", 0.7529, 0.0278, 0.7348], ["O", 0.0471, 0.5285, 0.4554], ["Be", 0.9286, 0.2569, 0.5234], ["Be", 0.3559, 0.3489, 0.932], ["Be", 0.8631, 0.6215, 0.6876], ["Be", 0.1877, 0.3209, 0.6744], ["O", 0.9667, 0.9319, 0.4557], ["Be", 0.379, 0.7552, 0.8765], ["Be", 0.2062, 0.4995, 0.729], ["Be", 0.9678, 0.2593, 0.9126], ["O", 0.2658, 0.3026, 0.4564], ["O", 0.5546, 0.6287, 0.6879], ["Be", 0.5176, 0.7133, 0.7328], ["In", 0.0921, 0.8014, 0.6996], ["Be", 0.42, 0.3403, 0.8432], ["Be", 0.6671, 0.6105, 0.9272], ["O", 0.1352, 0.6172, 0.9861], ["O", 0.6909, 0.3885, 0.8193], ["O", 0.4482, 0.5941, 0.7582], ["O", 0.1178, 0.7912, 0.5758], ["O", 0.8793, 0.3755, 0.9887], ["O", 0.6333, 0.6196, 0.8175], ["O", 0.0194, 0.8473, 0.6403], ["O", 0.7033, 0.4135, 0.662], ["O", 0.6655, 0.4965, 0.7448], ["O", 0.8371, 0.2392, 0.8952], ["Be", 0.1909, 0.9431, 0.9101], ["O", 0.6191, 0.132, 0.9856], ["Be", 0.768, 0.1546, 0.7598], ["Be", 0.4763, 0.2169, 0.5691], ["O", 0.1889, 0.4612, 0.6829], ["O", 0.264, 0.7096, 0.4674], ["O", 0.4168, 0.8208, 0.7328], ["In", 0.9765, 0.5352, 0.7618], ["O", 0.8847, 0.495, 0.7074], ["Be", 0.4332, 0.0671, 0.518], ["O", 0.4637, 0.4759, 0.838], ["O", 0.8731, 0.0113, 0.8902], ["O", 0.6915, 0.5413, 0.5416], ["Be", 0.5101, 0.0057, 0.8687], ["O", 0.3677, 0.1886, 0.5367], ["Be", 0.6506, 0.5592, 0.6507], ["O", 0.8852, 0.6994, 0.5797], ["O", 0.3665, 0.0366, 0.8524], ["O", 0.8454, 0.6505, 0.7824], ["O", 0.4396, 0.765, 0.6285], ["Be", 0.4514, 0.6461, 0.6013], ["Be", 0.1192, 0.7262, 0.8813], ["In", 0.3593, 0.2662, 0.7504], ["O", 0.4136, 0.7193, 0.8257], ["O", 0.8586, 0.2327, 0.6278], ["O", 0.7348, 0.9438, 0.9579], ["O", 0.3749, 0.6264, 0.8996], ["In", 0.5863, 0.8233, 0.8169], ["O", 0.0597, 0.3284, 0.8809], ["O", 0.287, 0.4089, 0.5751], ["O", 0.1356, 0.0175, 0.871], ["O", 0.0225, 0.2166, 0.9534], ["O", 0.9866, 0.3673, 0.7889], ["O", 0.8665, 0.1355, 0.5389], ["O", 0.2195, 0.0024, 0.9504], ["O", 0.1745, 0.2605, 0.6294], ["Be", 0.3086, 0.5729, 0.4776], ["Be", 0.601, 0.8025, 0.9147], ["O", 0.136, 0.584, 0.8882], ["O", 0.2085, 0.9441, 0.7131], ["Be", 0.6685, 0.0866, 0.8288], ["O", 0.0294, 0.595, 0.6314], ["O", 0.6992, 0.2066, 0.4602], ["O", 0.9076, 0.7504, 0.7068], ["O", 0.7431, 0.5544, 0.9605], ["In", 0.9569, 0.9542, 0.8378], ["In", 0.8261, 0.8253, 0.6326], ["O", 0.5579, 0.0136, 0.8088], ["Be", 0.2925, 0.3067, 0.6056], ["O", 0.3431, 0.3183, 0.8844], ["O", 0.4706, 0.3764, 0.71], ["Be", 0.3054, 0.8064, 0.6373], ["Be", 0.37, 0.9593, 0.7275], ["O", 0.9156, 0.5056, 0.8589], ["Be", 0.5438, 0.7494, 0.661], ["O", 0.1167, 0.1211, 0.4325], ["Be", 0.7712, 0.1195, 0.6249], ["O", 0.7804, 0.8553, 0.8219], ["In", 0.6928, 0.2179, 0.5241], ["O", 0.386, 0.8665, 0.9839], ["O", 0.5558, 0.5509, 0.61], ["Be", 0.2568, 0.5604, 0.9117], ["In", 0.2873, 0.0895, 0.6567], ["In", 0.6193, 0.0069, 0.6919], ["O", 0.3935, 0.9272, 0.5363], ["O", 0.0307, 0.722, 0.5058], ["O", 0.1486, 0.6337, 0.7426], ["In", 0.832, 0.6726, 0.8483], ["O", 0.7434, 0.2865, 0.7412], ["O", 0.9907, 0.7804, 0.869], ["In", 0.2953, 0.7368, 0.7746], ["Be", 0.6853, 0.378, 0.7727], ["Be", 0.4798, 0.5919, 0.8075], ["O", 0.154, 0.1955, 0.8025], ["O", 0.785, 0.1443, 0.8079], ["O", 0.3561, 0.0634, 0.7642], ["In", 0.8208, 0.8529, 0.7566], ["In", 0.7365, 0.7278, 0.5363], ["O", 0.4456, 0.2924, 0.9606], ["O", 0.2454, 0.9333, 0.6247], ["O", 0.5783, 0.3304, 0.5667], ["In", 0.2647, 0.7928, 0.5334], ["O", 0.8549, 0.4523, 0.5955], ["Be", 0.8932, 0.5832, 0.6115], ["In", 0.8675, 0.8548, 0.9247], ["Be", 0.7701, 0.1117, 0.8931], ["O", 0.3732, 0.8824, 0.4291], ["In", 0.8598, 0.3207, 0.838], ["O", 0.0379, 0.0254, 0.5831], ["Be", 0.042, 0.4773, 0.8781], ["O", 0.6206, 0.6285, 0.4351], ["O", 0.4073, 0.228, 0.6184], ["O", 0.9844, 0.952, 0.7742], ["O", 0.5606, 0.7256, 0.9529], ["O", 0.2407, 0.8221, 0.8848], ["O", 0.4315, 0.2419, 0.8094], ["O", 0.2344, 0.2175, 0.7024], ["Be", 0.9294, 0.8342, 0.4878], ["Be", 0.8997, 0.0053, 0.5609], ["Be", 0.699, 0.6212, 0.7722], ["O", 0.6079, 0.5289, 0.8925], ["Be", 0.5264, 0.5112, 0.7243], ["O", 0.8947, 0.8805, 0.5337], ["In", 0.5477, 0.2985, 0.6567], ["O", 0.793, 0.759, 0.4719], ["Be", 0.6228, 0.4903, 0.8447], ["Be", 0.1471, 0.5688, 0.6551], ["O", 0.2102, 0.8797, 0.8056], ["In", 0.206, 0.1967, 0.866], ["Be", 0.1065, 0.9219, 0.6055], ["O", 0.2725, 0.461, 0.9486], ["Be", 0.0864, 0.7252, 0.6202], ["O", 0.3601, 0.6454, 0.564], ["In", 0.5712, 0.9072, 0.5653], ["Be", 0.2523, 0.9359, 0.8481], ["O", 0.0087, 0.794, 0.9578], ["In", 0.1605, 0.0324, 0.7688], ["O", 0.7989, 0.9951, 0.6025], ["O", 0.7853, 0.6319, 0.6475], ["Be", 0.2854, 0.5312, 0.5543], ["O", 0.2099, 0.7046, 0.6529], ["O", 0.8734, 0.3699, 0.4304], ["O", 0.6489, 0.1401, 0.648], ["O", 0.6437, 0.7551, 0.7544], ["Be", 0.8041, 0.4544, 0.5503], ["Be", 0.76, 0.4132, 0.7122], ["O", 0.6374, 0.0833, 0.8758], ["Be", 0.0908, 0.6025, 0.4914], ["O", 0.4824, 0.0544, 0.4718], ["Be", 0.5984, 0.474, 0.5709], ["Be", 0.118, 0.3219, 0.785], ["O", 0.2151, 0.5314, 0.5117], ["O", 0.4238, 0.5118, 0.4628], ["O", 0.8318, 0.3565, 0.519]]}, "structure_after_r2scan": {"lattice_angstrom": [[10.88, 0.0, 0.0], [0.0, 10.88, 0.0], [0.0, 0.0, 32.36]], "sites_fractional": [["Si", 0.0166, 0.022, 0.4183], ["Si", 0.2166, 0.2331, 0.4193], ["Si", 0.9742, 0.4809, 0.4232], ["Si", 0.2762, 0.7628, 0.4168], ["Si", 0.457, 0.9914, 0.4302], ["Si", 0.7659, 0.2714, 0.423], ["Si", 0.5191, 0.5352, 0.4219], ["Si", 0.7326, 0.7358, 0.4267], ["Si", 0.1172, 0.3804, 0.3773], ["Si", 0.3692, 0.1268, 0.3797], ["Si", 0.1253, 0.8738, 0.3787], ["Si", 0.3849, 0.63, 0.3737], ["Si", 0.6221, 0.3806, 0.3815], ["Si", 0.8723, 0.1312, 0.378], ["Si", 0.6217, 0.8878, 0.3862], ["Si", 0.8711, 0.6285, 0.3808], ["Si", 0.9987, 0.2513, 0.3359], ["Si", 0.2506, 0.9991, 0.3369], ["Si", 0.9989, 0.7488, 0.3377], ["Si", 0.2509, 0.5008, 0.3368], ["Si", 0.4997, 0.2515, 0.3387], ["Si", 0.7478, 0.0004, 0.3388], ["Si", 0.51, 0.7612, 0.3371], ["Si", 0.7485, 0.5013, 0.338], ["Si", 0.125, 0.125, 0.2942], ["Si", 0.375, 0.375, 0.2942], ["Si", 0.125, 0.625, 0.2942], ["Si", 0.375, 0.875, 0.2942], ["Si", 0.625, 0.125, 0.2942], ["Si", 0.875, 0.375, 0.2942], ["Si", 0.625, 0.625, 0.2942], ["Si", 0.875, 0.875, 0.2942], ["Si", 0.0, 0.0, 0.2522], ["Si", 0.25, 0.25, 0.2522], ["Si", 0.0, 0.5, 0.2522], ["Si", 0.25, 0.75, 0.2522], ["Si", 0.5, 0.0, 0.2522], ["Si", 0.75, 0.25, 0.2522], ["Si", 0.5, 0.5, 0.2522], ["Si", 0.75, 0.75, 0.2522], ["Si", 0.125, 0.375, 0.2101], ["Si", 0.375, 0.125, 0.2101], ["Si", 0.125, 0.875, 0.2101], ["Si", 0.375, 0.625, 0.2101], ["Si", 0.625, 0.375, 0.2101], ["Si", 0.875, 0.125, 0.2101], ["Si", 0.625, 0.875, 0.2101], ["Si", 0.875, 0.625, 0.2101], ["Si", 0.0, 0.25, 0.1681], ["Si", 0.25, 0.0, 0.1681], ["Si", 0.0, 0.75, 0.1681], ["Si", 0.25, 0.5, 0.1681], ["Si", 0.5, 0.25, 0.1681], ["Si", 0.75, 0.0, 0.1681], ["Si", 0.5, 0.75, 0.1681], ["Si", 0.75, 0.5, 0.1681], ["Si", 0.125, 0.125, 0.1261], ["Si", 0.375, 0.375, 0.1261], ["Si", 0.125, 0.625, 0.1261], ["Si", 0.375, 0.875, 0.1261], ["Si", 0.625, 0.125, 0.1261], ["Si", 0.875, 0.375, 0.1261], ["Si", 0.625, 0.625, 0.1261], ["Si", 0.875, 0.875, 0.1261], ["Si", 1.0, 0.9982, 0.0819], ["Si", 0.251, 0.2467, 0.083], ["Si", 0.0049, 0.4969, 0.0845], ["Si", 0.2583, 0.7434, 0.0841], ["Si", 0.4969, 0.0002, 0.0853], ["Si", 0.7523, 0.2444, 0.0828], ["Si", 0.5034, 0.4967, 0.0831], ["Si", 0.7531, 0.7489, 0.0838], ["Si", 0.1232, 0.3664, 0.0404], ["Si", 0.373, 0.1192, 0.0408], ["Si", 0.1361, 0.8718, 0.0436], ["Si", 0.3803, 0.6166, 0.0387], ["Si", 0.6286, 0.3731, 0.0413], ["Si", 0.868, 0.1135, 0.0365], ["Si", 0.6174, 0.8705, 0.0446], ["Si", 0.8825, 0.6243, 0.0431], ["Si", 0.9744, 0.2656, 0.9984], ["Si", 0.276, 0.9683, 0.998], ["Si", 0.0344, 0.7272, 0.0037], ["Si", 0.2299, 0.5105, 0.9991], ["Si", 0.5115, 0.2343, 0.0013], ["Si", 0.6991, 0.0129, 0.9983], ["Si", 0.4881, 0.7642, 0.9985], ["Si", 0.7767, 0.4831, 0.0021], ["O", 0.2205, 0.4166, 0.7666], ["Be", 0.8031, 0.3811, 0.6317], ["O", 0.6385, 0.863, 0.6627], ["O", 0.0535, 0.2909, 0.5387], ["Be", 0.4702, 0.5543, 0.8852], ["O", 0.4328, 0.0521, 0.6948], ["O", 0.7302, 0.7436, 0.9053], ["In", 0.0126, 0.2259, 0.597], ["Be", 0.4306, 0.0999, 0.8108], ["In", 0.2296, 0.3234, 0.5191], ["O", 0.553, 0.1059, 0.5528], ["Be", 0.9916, 0.783, 0.5519], ["O", 0.5171, 0.8745, 0.8882], ["O", 0.7565, 0.0403, 0.7361], ["O", 0.0271, 0.5429, 0.4637], ["Be", 0.9204, 0.2668, 0.5249], ["Be", 0.3553, 0.3568, 0.9345], ["Be", 0.8841, 0.6266, 0.6825], ["Be", 0.1794, 0.3385, 0.6782], ["O", 0.9515, 0.9576, 0.456], ["Be", 0.3803, 0.768, 0.881], ["Be", 0.2069, 0.516, 0.7336], ["Be", 0.9672, 0.2714, 0.9141], ["O", 0.2654, 0.3078, 0.4579], ["O", 0.5507, 0.6444, 0.691], ["Be", 0.5177, 0.7305, 0.7363], ["In", 0.0834, 0.827, 0.7071], ["Be", 0.4193, 0.3538, 0.8454], ["Be", 0.6595, 0.6216, 0.9305], ["O", 0.1312, 0.6197, 0.9881], ["O", 0.6887, 0.4025, 0.8215], ["O", 0.4482, 0.6119, 0.7617], ["O", 0.1002, 0.8111, 0.5862], ["O", 0.8754, 0.376, 0.9892], ["O", 0.6299, 0.6338, 0.821], ["O", 0.0004, 0.8737, 0.6489], ["O", 0.6968, 0.4292, 0.6636], ["O", 0.6635, 0.5109, 0.7474], ["O", 0.8383, 0.2513, 0.8954], ["Be", 0.1911, 0.9565, 0.9131], ["O", 0.6118, 0.1296, 0.9859], ["Be", 0.7679, 0.1675, 0.7615], ["Be", 0.4669, 0.2284, 0.571], ["O", 0.1795, 0.4792, 0.6874], ["O", 0.2415, 0.6721, 0.4556], ["O", 0.4164, 0.838, 0.7352], ["In", 0.9704, 0.5571, 0.7599], ["O", 0.8825, 0.5006, 0.7066], ["Be", 0.4199, 0.077, 0.5202], ["O", 0.46, 0.4904, 0.8401], ["O", 0.8709, 0.0226, 0.8937], ["O", 0.6834, 0.5523, 0.5451], ["Be", 0.5089, 0.0197, 0.8764], ["O", 0.3579, 0.1986, 0.539], ["Be", 0.6441, 0.5758, 0.6535], ["O", 0.8816, 0.7103, 0.5794], ["O", 0.373, 0.0472, 0.8556], ["O", 0.8403, 0.6586, 0.7876], ["O", 0.4254, 0.7767, 0.6334], ["Be", 0.4388, 0.6593, 0.6053], ["Be", 0.1202, 0.7395, 0.8843], ["In", 0.3595, 0.2808, 0.7527], ["O", 0.4145, 0.7366, 0.83], ["O", 0.8498, 0.247, 0.6287], ["O", 0.7055, 0.9346, 0.9546], ["O", 0.3723, 0.6375, 0.9028], ["In", 0.5875, 0.841, 0.8226], ["O", 0.0603, 0.3434, 0.8838], ["O", 0.28, 0.4211, 0.5781], ["O", 0.1394, 0.0323, 0.8738], ["O", 0.0227, 0.2224, 0.9539], ["O", 0.9868, 0.3925, 0.7907], ["O", 0.8582, 0.1444, 0.5393], ["O", 0.2182, 0.0097, 0.9543], ["O", 0.1652, 0.2792, 0.6333], ["Be", 0.3155, 0.5577, 0.473], ["Be", 0.6143, 0.83, 0.9242], ["O", 0.1351, 0.5975, 0.8913], ["O", 0.2075, 0.9624, 0.7177], ["Be", 0.6659, 0.1021, 0.8295], ["O", 0.0041, 0.6203, 0.6435], ["O", 0.699, 0.2094, 0.4614], ["O", 0.914, 0.746, 0.7144], ["O", 0.7347, 0.5567, 0.963], ["In", 0.9554, 0.9659, 0.8408], ["In", 0.8122, 0.8421, 0.6337], ["O", 0.5622, 0.0284, 0.8071], ["Be", 0.2835, 0.3211, 0.6086], ["O", 0.3443, 0.3304, 0.8867], ["O", 0.4689, 0.3925, 0.712], ["Be", 0.2922, 0.8219, 0.6424], ["Be", 0.3682, 0.9769, 0.731], ["O", 0.9116, 0.517, 0.8649], ["Be", 0.5334, 0.7658, 0.6648], ["O", 0.118, 0.1257, 0.4329], ["Be", 0.762, 0.1336, 0.6254], ["O", 0.7822, 0.8683, 0.8252], ["In", 0.6838, 0.2276, 0.5249], ["O", 0.3835, 0.8672, 0.9862], ["O", 0.5455, 0.5646, 0.6132], ["Be", 0.2548, 0.5706, 0.9152], ["In", 0.2838, 0.1076, 0.6601], ["In", 0.6161, 0.025, 0.695], ["O", 0.3795, 0.938, 0.5408], ["O", 0.0864, 0.733, 0.5157], ["O", 0.1519, 0.6481, 0.7476], ["In", 0.8306, 0.683, 0.8524], ["O", 0.7404, 0.2997, 0.7431], ["O", 0.992, 0.7942, 0.8723], ["In", 0.2974, 0.7531, 0.7781], ["Be", 0.6834, 0.3918, 0.7748], ["Be", 0.4799, 0.6089, 0.8109], ["O", 0.1456, 0.213, 0.8061], ["O", 0.7852, 0.1586, 0.8097], ["O", 0.3535, 0.079, 0.7681], ["In", 0.8174, 0.8629, 0.7594], ["In", 0.7295, 0.7362, 0.5381], ["O", 0.4401, 0.2932, 0.9631], ["O", 0.2335, 0.9501, 0.6305], ["O", 0.5694, 0.3418, 0.57], ["In", 0.2458, 0.8077, 0.5421], ["O", 0.8507, 0.4677, 0.5978], ["Be", 0.88, 0.6008, 0.6127], ["In", 0.8673, 0.8644, 0.9274], ["Be", 0.7695, 0.1258, 0.8935], ["O", 0.3664, 0.8702, 0.4352], ["In", 0.8605, 0.3385, 0.839], ["O", 0.0283, 0.0425, 0.587], ["Be", 0.0406, 0.4909, 0.8816], ["O", 0.6278, 0.6321, 0.4362], ["O", 0.3982, 0.2406, 0.6208], ["O", 0.9853, 0.9595, 0.7767], ["O", 0.5591, 0.7289, 0.9557], ["O", 0.2419, 0.8358, 0.8882], ["O", 0.4321, 0.255, 0.812], ["O", 0.2303, 0.2354, 0.7056], ["Be", 0.8876, 0.8814, 0.4869], ["Be", 0.8952, 0.0196, 0.5626], ["Be", 0.6962, 0.6344, 0.7758], ["O", 0.6037, 0.5384, 0.895], ["Be", 0.5242, 0.5274, 0.7267], ["O", 0.8971, 0.8913, 0.5342], ["In", 0.5411, 0.3146, 0.6575], ["O", 0.785, 0.7796, 0.473], ["Be", 0.6198, 0.5033, 0.8473], ["Be", 0.1341, 0.5896, 0.662], ["O", 0.2119, 0.8954, 0.809], ["In", 0.2033, 0.2132, 0.8689], ["Be", 0.0925, 0.9414, 0.6119], ["O", 0.2711, 0.4678, 0.951], ["Be", 0.0675, 0.7505, 0.6293], ["O", 0.3476, 0.6588, 0.5684], ["In", 0.5616, 0.9171, 0.5632], ["Be", 0.2559, 0.9499, 0.8513], ["O", 0.0022, 0.7999, 0.9617], ["In", 0.1591, 0.0495, 0.7733], ["O", 0.7893, 0.0081, 0.6029], ["O", 0.7772, 0.6499, 0.6485], ["Be", 0.2868, 0.5393, 0.5548], ["O", 0.1931, 0.7243, 0.6588], ["O", 0.8752, 0.3715, 0.4336], ["O", 0.6422, 0.1554, 0.6498], ["O", 0.6425, 0.7694, 0.7585], ["Be", 0.7969, 0.4659, 0.5527], ["Be", 0.7564, 0.4271, 0.7136], ["O", 0.6354, 0.0987, 0.8769], ["Be", 0.1217, 0.6216, 0.4873], ["O", 0.4701, 0.0538, 0.4743], ["Be", 0.5881, 0.4857, 0.574], ["Be", 0.1164, 0.3412, 0.7877], ["O", 0.2331, 0.5251, 0.5104], ["O", 0.4392, 0.5075, 0.4624], ["O", 0.8217, 0.3658, 0.5223]]}, "definitions": "The barrier for holes is the channel's valence edge less the insulator's, and that for electrons is the insulator's conduction edge less the channel's. By our own rule, the glass's valence edge passes over one filled level for every 20 anions, which in oxides usually puts it 0.2 to 0.7 eV under the highest, and with nitrogen can put it further. Its conduction edge passes over up to as many empty levels that are spread over fewer than ten atoms.", "notes_on_the_results": {"why_null": "Most of this design's stacks have no gap, so charge can cross their interfaces and pin the line-up. The mean barriers are left null, as are those of each stack with no gap."}, "run_times": ["r²SCAN and HSE06 on the channel's crystal in our DFT code (8 atoms): 26 s on 16 vCPUs (Intel Xeon).", "melt, quench and vibrations of the glass with PET-MAD, 6 runs (142 atoms): 2,126 to 3,503 s each on 4 vCPUs (AMD EPYC, Intel Xeon).", "r²SCAN relaxation of the glass in our DFT code, 6 runs (142 atoms): 213 to 849 s each on 16 vCPUs (AMD EPYC).", "levels of the glass in our DFT code, once with HSE06 and twice with dielectric-dependent PBE0, 6 runs (142 atoms): 196 to 513 s each on 16 vCPUs (AMD EPYC).", "melt and quench of the insulator on the channel with PET-MAD, 10 runs (261 atoms): 742 to 6,594 s each on 16 vCPUs (AMD EPYC, Intel Xeon).", "r²SCAN relaxation of the stack in our DFT code, 10 runs (261 atoms): 170 to 420 s each on 16 vCPUs (AMD EPYC, Intel Xeon)."]}